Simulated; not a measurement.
{"formula": "Cs4AuH3", "space_group": "Pmmm", "property": "refractive index and optical absorption", "method": {"name": "r²SCAN+rVV10 by independent particles, moved to HSE06's gap, without excitons, local fields, phonons or spin–orbit coupling", "program": "dft", "known_error": "In our tests on 54 crystals with direct gaps over 1.2 eV, it missed the refractive index measured below the gap by 3% on average, while Abbe numbers were about a quarter too high, and absorption near the edge was often only half the measured."}, "notes": ["If p, d or f levels of Au form a band edge, spin–orbit coupling mixes them, which can brighten a weak or forbidden transition, though not one that parity forbids, and can shrink the spread between polarisations.", "The onsets share the error of HSE06's gap. In our tests on 150 semiconductors to which it gave 1 to 4 eV, HSE06 missed the measured gap by 0.3 eV on average, and was up to about 1 eV too narrow in ionic ones.", "Coordinates of k are in the reciprocal axes of the conventional cell.", "The remaining notes are on the crystal's structure and ground state.", "The gap in r²SCAN+rVV10 is typically 20 to 30% too narrow, by our tests."], "caution": "Some of these results are doubtful; see the notes after them.", "structure": {"cell": {"a": 4.546, "b": 6.68, "c": 9.394}, "sites": [["Cs", "1a", 0, 0, 0], ["Cs", "1c", 0, 0, 0.5], ["Cs", "2t", 0.5, 0.5, 0.2817], ["Au", "1e", 0, 0.5, 0], ["H", "1g", 0, 0.5, 0.5], ["H", "2s", 0.5, 0, 0.2607]], "relaxed_in": "r²SCAN+rVV10", "starting_structure": "a calculated one from the Alexandria database"}, "values": {"refractive_index_at_long_wavelengths": 1.85, "electronic_permittivity": 3.41, "refractive_index_at_589_nm": 1.96, "refractive_index_at_589_nm_by_polarisation": {"along a": 1.97, "along b": 1.96, "along c": 1.95}, "birefringence_at_long_wavelengths": 0.01, "birefringence_at_589_nm": 0.027, "abbe_number": null, "onset_of_direct_absorption_at_1_per_μm_eV": 2.68, "onset_above_band_gap_eV": 0.29, "onset_of_direct_absorption_at_10_per_μm_eV": 3.37, "direct_absorption_at_589_nm_per_μm": 0, "efficiency_of_an_ideal_solar_cell_0.5_μm_thick_by_direct_absorption_percent": 9.2}, "ground_state": {"method": "r²SCAN+rVV10", "program": "dft", "energy_above_hull_meV_per_atom": 58, "magnetic_order": "none"}, "notes_on_the_results": {"notes": ["Every transition is moved up by 0.62 eV, which makes the least direct gap 2.39 eV, as in HSE06. That is also its band gap.", "The transition across r²SCAN+rVV10's least direct gap, at the zone-boundary point k = (0.5, 0.5, 0), is weak: its Kane energy 2|p|²/m is 0.20 eV, as a mean over polarisations (0.00 along a, 0.59 along b and 0.00 along c). The first transition at that point whose mean Kane energy is 1 eV or more lies 0.27 eV higher.", "Some polarisation reaches 1 per μm at 2.62 eV, and at 2.79 eV all of them do, a spread of 0.16 eV. By axis, it is first reached at 2.66 eV along a, 2.62 eV along b and 2.79 eV along c.", "Up to 9 eV, the mean ε₂, smoothed by 0.1 eV, has peaks of 3.4 at 4.4 eV, 3.4 at 5.7 eV and 3.3 at 6.4 eV.", "The mean index rises by 0.1303 from 656 to 486 nm, for an Abbe number of 7.4, which doesn't count, since the crystal absorbs at or near those wavelengths.", "Sunlight (AM1.5G) offers 7.7 mA/cm² above the band gap of 2.39 eV, of which a film 500 nm thick on a mirror, with no reflection at its front, absorbs 4.8. With only the radiative loss of a perfect absorber with that gap, a film's efficiency would be 9.2%.", "Spin–orbit coupling, which is left out, narrows the least direct gap by 0.08 eV, and may move the onsets by as much."]}, "run_times": {"this_property": ["HSE06 single point (8 atoms, 32 k-points): 7 s on 16 vCPUs (Intel Xeon).", "r²SCAN+rVV10 single point with independent-particle optics (8 atoms, 60 k-points, 30-point k-mesh for the optics, 78 bands, k·p interpolation between the k-points): 49 s on 4 vCPUs (Intel Xeon).", "r²SCAN+rVV10 single point with independent-particle optics (8 atoms, 60 k-points, 1 k-point for the optics, 17 empty bands): 26 s on 4 vCPUs (Intel Xeon).", "Together these used 6.9 vCPU-minutes."]}}